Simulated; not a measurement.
{"material": "amorphous SiO₂/largely crystalline HfO₂ with an oxide layer of 75% Ba and 25% Dy", "family": "dipole layers between amorphous silica and largely crystalline hafnia", "design": {"dopant": "Ba", "codopant": "Dy", "share": 25}, "added_cations_1e14_per_cm2": {"Ba": 5.44, "Dy": 1.81}, "method": "Learned potentials made this structure. NEP89 quenched the two films, and PET-MAD relaxed them, and then, with every mass set to 25 u, melted the middle of the stack at 5000 K, held it at 3200 K for 4.5 ps, cooled it to 1400 K in 9 ps and then to 100 K, and relaxed it. r²SCAN in our DFT code at 500 eV (PAW, Γ point, dipole correction) then relaxed it for up to 12 steps, towards 0.12 eV/Å. Atoms tagged 0 stayed where the potentials put them, and those tagged 2 moved as one body. The undoped stacks' and crystalline oxides' values were calculated beforehand in our DFT code, with the same PAW files. A threshold shift is the vacuum step of a blank, which is the same stack with a layer of HfO₂, less this stack's. The learned potential is poor for open 4f shells, so it melted Y in place of Dy, and only the DFT relaxation tells the two apart. There Dy is trivalent, with its 4f electrons held in the core, so their levels are left out of the gap.", "check_against_measurements": "This method missed its check: for six elements, differences between mean shifts were 0.32 V off, where 0.25 was allowed and predicting no change gives 0.44. That supports a large change's direction, and not its size. The other quantities are unchecked. No measured shift was compared for Ba. Measured with Dy alone, in other stacks: about −0.25 V from a 1 nm cap, of which an unknown share reached the interface (Van Elshocht et al., Journal of Vacuum Science and Technology B 27, 209, 2009).", "limits": "There is no silicon channel, gate metal or fixed charge, and the layer was put at the interface by hand. The potentials have no explicit long-range electrostatics. PET-MAD's energies favour large dipoles more than r²SCAN's do, so it probably exaggerates differences between layers. The slab's free faces can set its gap. The melt's height is fixed by an assumed volume for each oxide, which the added thickness mostly repeats.", "note": "This is one small glass. Its step scatters from glass to glass by 0.6 to 1.2 V, depending on the layer, so only the mean of many is a prediction. A state's shares are as our DFT code divides it among the atoms, and another division would give other shares.", "caution": "Some of these results are doubtful; see the notes after them.", "zero_of_the_shifts": "The blank only adds HfO₂ to HfO₂, which should shift nothing, yet its vacuum step lies 0.26 ± 0.05 V from that of the stack with no layer, for an unknown cause. So the zero of these shifts is unsure by about that much, and those from the blank were mostly more negative than the measured ones.", "threshold_shift_of_all_cells_V": {"mean": -1.202, "standard_error": 0.08, "cells": 128, "mean_from_the_stack_with_no_layer": -0.937}, "r2SCAN": {"vacuum_step_hafnia_less_silica_eV": -0.98, "slab_gap_eV": 4.341, "highest_filled_state_shares": {"Si": 0.0, "O": 0.94, "Hf": 0.04, "Ba": 0.02, "Dy": 0.0}, "lowest_empty_state_shares": {"Si": 0.0, "O": 0.4, "Hf": 0.59, "Ba": 0.0, "Dy": 0.01}, "threshold_shift_V": -0.861, "largest_force_left_eV_per_angstrom": 0.114, "dopants": {"Ba": {"effective_coordination_number": 4.94, "oxygen_bond_angstrom": 2.664, "share_of_its_oxygens_on_Si": 0.48, "share_of_its_oxygens_on_Hf": 0.6}, "Dy": {"effective_coordination_number": 4.98, "oxygen_bond_angstrom": 2.248, "share_of_its_oxygens_on_Si": 0.1, "share_of_its_oxygens_on_Hf": 0.9}}, "Si_O_Si_bridges": 44, "oxygens_on_one_Si": 9, "O_O_bonds": 0}, "structure_from_the_learned_potentials": {"cell_angstrom": [10.5, 10.5, 30.0], "elements": "Si O O O O Si Si O O O Si O Si O O Si Si O Si Si O O O O O O O Si O O Si O O O O O O O Si O Si Si O O Si O Si O O O O Si O O O O Si O O O Si O O Si O O Si O O Si Si Si O O O O Hf O O Hf Hf O O O O O Hf O O O O O Hf O O O Hf O O O O O O Hf O O Hf Hf Hf O O O O O Hf O O Hf Hf Hf O O Hf O O Hf O O O O Hf Hf O O Hf O Hf O Hf Hf O Hf Hf O O O Ba Ba Ba Ba O Ba O O O Ba O Dy O Dy O", "tags": "11111010010010001101010101001101001111001001101010010010000111100101101111211121121112111212112221221111212212122111111222222121212211222212222211111111111111111", "positions_angstrom": [[9.248, 4.52, 11.907], [8.781, 8.412, 10.424], [1.926, 8.578, 11.563], [7.846, 10.254, 12.295], [0.288, 4.208, 12.402], [1.683, 9.349, 6.073], [9.179, 6.953, 9.788], [3.358, 4.165, 8.669], [4.925, 0.256, 5.83], [9.222, 5.905, 11.025], [9.61, 0.079, 6.257], [5.833, 0.377, 8.297], [3.333, 1.991, 11.633], [0.012, 7.313, 8.949], [5.95, 8.423, 5.501], [5.747, 9.278, 8.567], [8.193, 1.952, 10.162], [2.79, 3.501, 12.033], [7.364, 8.308, 6.345], [6.301, 0.919, 12.385], [2.105, 6.207, 7.916], [2.208, 8.195, 14.176], [8.967, 1.576, 6.079], [1.138, 6.513, 15.873], [4.511, 8.769, 7.622], [5.454, 8.87, 10.079], [7.072, 8.589, 7.929], [4.584, 9.181, 6.028], [8.856, 3.264, 10.892], [2.22, 0.826, 12.052], [1.116, 0.447, 8.378], [6.782, 1.693, 10.928], [8.209, 4.13, 6.769], [3.106, 8.949, 5.35], [8.164, 10.133, 15.959], [4.155, 7.835, 12.448], [9.11, 0.629, 10.274], [5.433, 9.998, 12.396], [8.014, 2.541, 7.001], [8.266, 6.064, 8.67], [8.879, 8.669, 15.94], [0.682, 6.831, 7.545], [0.907, 7.991, 6.466], [10.393, 9.967, 12.052], [5.476, 8.536, 11.686], [1.533, 2.036, 8.363], [8.95, 9.819, 11.234], [8.243, 2.182, 8.573], [1.471, 5.024, 10.255], [2.145, 10.183, 7.385], [6.48, 2.259, 6.594], [1.387, 10.078, 11.393], [10.131, 0.107, 7.815], [10.202, 5.732, 6.889], [6.844, 1.611, 13.738], [7.892, 6.78, 6.176], [8.597, 5.654, 7.12], [3.987, 2.076, 7.403], [8.492, 9.428, 5.938], [10.147, 8.494, 14.889], [1.719, 4.714, 11.828], [3.817, 6.236, 10.052], [8.355, 4.508, 13.211], [5.31, 1.259, 7.035], [0.48, 10.253, 5.379], [3.538, 1.939, 10.025], [3.064, 2.584, 8.601], [1.292, 10.331, 9.829], [6.521, 7.379, 11.979], [2.675, 5.5, 9.236], [2.579, 7.638, 12.685], [1.146, 8.08, 15.436], [5.556, 4.844, 19.083], [4.152, 5.359, 15.67], [2.006, 9.246, 22.836], [4.05, 2.366, 20.297], [2.439, 5.018, 16.446], [9.092, 0.163, 18.796], [9.004, 9.246, 22.835], [3.381, 9.876, 17.54], [2.112, 1.195, 20.439], [3.756, 8.92, 24.649], [4.546, 8.634, 16.712], [10.466, 8.0, 20.003], [7.233, 10.481, 21.005], [2.001, 1.274, 22.635], [9.03, 6.679, 20.524], [9.53, 8.398, 17.42], [2.235, 9.024, 19.123], [5.505, 3.994, 22.835], [7.618, 3.401, 17.179], [9.006, 3.998, 22.838], [5.618, 6.377, 20.552], [4.45, 7.66, 19.778], [3.754, 1.227, 24.589], [0.254, 6.479, 24.6], [3.756, 10.359, 23.118], [3.174, 0.888, 16.209], [7.255, 6.478, 24.594], [2.006, 3.998, 22.833], [7.272, 7.556, 20.223], [2.101, 3.467, 15.221], [4.975, 0.175, 18.626], [5.424, 0.902, 20.413], [0.257, 3.668, 24.648], [7.413, 5.101, 20.992], [5.504, 7.774, 24.225], [0.254, 10.361, 23.119], [1.649, 2.116, 16.661], [7.253, 3.668, 24.65], [0.264, 0.335, 20.895], [0.254, 8.922, 24.648], [9.002, 1.274, 22.638], [1.709, 3.146, 20.072], [3.598, 4.067, 19.404], [2.141, 5.536, 18.748], [3.665, 10.492, 21.055], [7.465, 4.004, 19.098], [8.83, 1.177, 20.505], [9.004, 7.774, 24.226], [9.006, 6.525, 22.641], [3.756, 6.478, 24.597], [5.504, 2.522, 24.224], [5.502, 1.273, 22.638], [0.254, 1.228, 24.591], [0.324, 4.336, 19.232], [7.253, 8.919, 24.649], [6.977, 2.19, 19.823], [5.502, 6.521, 22.641], [1.519, 0.87, 18.458], [9.005, 2.523, 24.224], [2.004, 7.775, 24.229], [0.195, 5.424, 20.976], [9.363, 2.905, 19.561], [0.255, 5.113, 23.126], [5.506, 9.244, 22.833], [3.756, 5.112, 23.124], [7.255, 1.227, 24.596], [0.316, 9.41, 18.593], [7.255, 5.11, 23.123], [2.003, 6.525, 22.644], [2.005, 2.523, 24.221], [7.256, 10.361, 23.122], [3.754, 3.669, 24.649], [3.246, 3.379, 17.566], [2.177, 6.065, 12.614], [5.902, 5.274, 10.783], [4.809, 2.744, 15.095], [6.671, 8.78, 18.145], [9.178, 5.241, 15.72], [7.801, 7.483, 15.749], [9.399, 1.534, 13.583], [4.728, 1.866, 12.412], [1.506, 9.08, 16.671], [10.362, 1.551, 15.954], [5.424, 7.337, 14.786], [3.763, 5.369, 21.019], [2.317, 7.185, 20.326], [9.007, 5.457, 18.849], [8.62, 1.439, 17.102], [0.55, 3.899, 17.298]]}, "structure_after_r2SCAN": {"cell_angstrom": [10.5, 10.5, 30.0], "elements": "Si O O O O Si Si O O O Si O Si O O Si Si O Si Si O O O O O O O Si O O Si O O O O O O O Si O Si Si O O Si O Si O O O O Si O O O O Si O O O Si O O Si O O Si O O Si Si Si O O O O Hf O O Hf Hf O O O O O Hf O O O O O Hf O O O Hf O O O O O O Hf O O Hf Hf Hf O O O O O Hf O O Hf Hf Hf O O Hf O O Hf O O O O Hf Hf O O Hf O Hf O Hf Hf O Hf Hf O O O Ba Ba Ba Ba O Ba O O O Ba O Dy O Dy O", "tags": "11111010010010001101010101001101001111001001101010010010000111100101101111211121121112111212112221221111212212122111111222222121212211222212222211111111111111111", "positions_angstrom": [[9.253, 4.473, 11.917], [8.792, 8.375, 10.397], [2.035, 8.563, 11.584], [7.868, 10.175, 12.246], [0.302, 4.163, 12.398], [1.683, 9.349, 6.073], [9.192, 6.915, 9.795], [3.358, 4.165, 8.669], [4.925, 0.256, 5.83], [9.254, 5.846, 11.011], [9.61, 0.079, 6.257], [5.833, 0.377, 8.297], [3.365, 1.953, 11.626], [0.012, 7.313, 8.949], [5.95, 8.423, 5.501], [5.747, 9.278, 8.567], [8.206, 1.904, 10.155], [2.806, 3.461, 11.986], [7.364, 8.308, 6.345], [6.321, 0.84, 12.332], [2.105, 6.207, 7.916], [2.491, 8.099, 14.162], [8.967, 1.576, 6.079], [1.463, 6.368, 15.847], [4.511, 8.769, 7.622], [5.467, 8.855, 10.064], [7.072, 8.589, 7.929], [4.584, 9.181, 6.028], [8.841, 3.211, 10.919], [2.241, 0.797, 12.038], [1.116, 0.447, 8.378], [6.783, 1.598, 10.872], [8.209, 4.13, 6.769], [3.106, 8.949, 5.35], [8.55, 10.055, 15.91], [4.285, 7.666, 12.365], [9.142, 0.594, 10.254], [5.465, 9.91, 12.39], [8.014, 2.541, 7.001], [8.266, 6.064, 8.67], [9.207, 8.56, 15.895], [0.682, 6.831, 7.545], [0.907, 7.991, 6.466], [10.431, 9.896, 12.016], [5.555, 8.468, 11.647], [1.533, 2.036, 8.363], [8.986, 9.77, 11.198], [8.243, 2.182, 8.573], [1.472, 5.003, 10.242], [2.145, 10.183, 7.385], [6.48, 2.259, 6.594], [1.434, 10.035, 11.381], [10.131, 0.107, 7.815], [10.202, 5.732, 6.889], [6.93, 1.527, 13.656], [7.892, 6.78, 6.176], [8.597, 5.654, 7.12], [3.987, 2.076, 7.403], [8.492, 9.428, 5.938], [10.465, 8.351, 14.846], [1.732, 4.667, 11.81], [3.816, 6.24, 10.039], [8.368, 4.498, 13.224], [5.31, 1.259, 7.035], [0.48, 10.253, 5.379], [3.554, 1.915, 10.01], [3.064, 2.584, 8.601], [1.313, 10.294, 9.815], [6.645, 7.335, 11.88], [2.675, 5.5, 9.236], [2.711, 7.562, 12.645], [1.452, 7.935, 15.415], [5.968, 4.625, 18.991], [4.504, 5.262, 15.631], [2.445, 9.026, 22.735], [4.472, 2.172, 20.212], [2.794, 4.874, 16.381], [9.533, -0.032, 18.731], [9.443, 9.026, 22.734], [3.76, 9.729, 17.454], [2.546, 0.969, 20.337], [4.195, 8.7, 24.548], [4.909, 8.477, 16.635], [10.907, 7.762, 19.904], [7.658, 10.282, 20.9], [2.44, 1.054, 22.534], [9.46, 6.464, 20.427], [9.863, 8.244, 17.363], [2.66, 8.89, 19.09], [5.944, 3.775, 22.734], [8.023, 3.252, 17.078], [9.445, 3.778, 22.737], [6.037, 6.159, 20.451], [4.866, 7.435, 19.678], [4.193, 1.007, 24.488], [0.693, 6.26, 24.498], [4.195, 10.139, 23.017], [3.551, 0.715, 16.095], [7.694, 6.258, 24.493], [2.445, 3.778, 22.732], [7.694, 7.32, 20.124], [2.502, 3.335, 15.135], [5.358, 0.025, 18.527], [5.843, 0.718, 20.318], [0.696, 3.448, 24.547], [7.841, 4.873, 20.891], [5.944, 7.554, 24.124], [0.693, 10.141, 23.018], [2.032, 1.943, 16.526], [7.692, 3.448, 24.549], [0.692, 0.117, 20.798], [0.693, 8.702, 24.547], [9.442, 1.054, 22.537], [2.126, 2.926, 19.979], [4.002, 3.862, 19.316], [2.539, 5.346, 18.667], [4.114, 10.282, 20.962], [7.879, 3.807, 19.007], [9.252, 0.974, 20.422], [9.443, 7.554, 24.124], [9.445, 6.306, 22.54], [4.195, 6.258, 24.496], [5.943, 2.303, 24.123], [5.941, 1.053, 22.537], [0.693, 1.008, 24.49], [0.745, 4.121, 19.144], [7.692, 8.7, 24.548], [7.412, 1.972, 19.692], [5.942, 6.301, 22.54], [1.927, 0.702, 18.348], [9.444, 2.303, 24.123], [2.443, 7.555, 24.128], [0.615, 5.202, 20.884], [9.774, 2.679, 19.412], [0.694, 4.893, 23.025], [5.945, 9.025, 22.732], [4.195, 4.892, 23.022], [7.694, 1.007, 24.494], [0.723, 9.219, 18.539], [7.694, 4.89, 23.022], [2.442, 6.306, 22.543], [2.444, 2.303, 24.12], [7.695, 10.141, 23.02], [4.194, 3.449, 24.548], [3.629, 3.213, 17.474], [2.198, 6.02, 12.585], [5.913, 5.236, 10.713], [5.189, 2.656, 15.155], [7.032, 8.611, 18.089], [9.495, 5.149, 15.69], [8.098, 7.404, 15.695], [9.446, 1.388, 13.605], [4.766, 1.792, 12.387], [1.843, 8.918, 16.65], [10.747, 1.391, 15.84], [5.744, 7.23, 14.663], [4.184, 5.16, 20.922], [2.733, 6.985, 20.242], [9.431, 5.25, 18.751], [9.086, 1.32, 17.107], [0.933, 3.714, 17.206]]}, "notes_on_the_results": {"known_limit": "Where our DFT code holds a lanthanide's 4f shell in the core, it uses pslibrary's PAW files with an added f projector. That projector was set by agreement with VASP, so a repeat in VASP isn't wholly independent. "}, "run_times": ["melt and quench of 2 cells with the learned potential PET-MAD, 64 runs (161 atoms): 2,192 to 5,043 s each on 4 vCPUs (AMD EPYC, Intel Xeon).", "r²SCAN relaxation in our DFT code, 128 runs (161 atoms): 113 to 1,314 s each on 16 vCPUs (AMD EPYC, Intel Xeon).", "HSE06 single point in our DFT code, 4 runs (161 atoms): 537 to 1,134 s each on 16 vCPUs (AMD EPYC, Intel Xeon)."]}